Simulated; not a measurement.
{"formula": "GaAl2Sb3", "space_group": "Cc", "property": "point defect", "of": {"defect": "Sb vacancy", "site": ["Sb", "4a", 0.1244, 0.0826, 0.3736]}, "method": {"name": "HSE06 supercell at one k-point, with the atoms held where r²SCAN+rVV10 left them after a search in PBEsol, and corrected for its size", "program": "VASP 6.6.1, with our DFT code for the band gap and the permittivities, and pydefect 0.10.1 for the correction", "known_error": "Seven anion vacancies' levels were 0.5 eV from measured ones on average."}, "notes": ["Charges from +3 to −3 were calculated, in a supercell of 48 atoms whose images lie 11.5 Å apart. There, at one mean-value k-point, away from Γ, VASP relaxed 24 defect structures with PBEsol, and then, with r²SCAN+rVV10, the best at each charge that the defect held. A relaxation stops, often at its first step in the second functional, once it is predicted to gain under 4 meV more in the first or 8 meV in the second, and that gain is counted. One that runs out of steps may have up to 50 meV left. The size correction (after Kumagai and Oba) uses a static permittivity of 12.7 to 12.8 by axis. Of three sites it is on the one that is lowest at a charge of +3, by 0.15 and 0.16 eV in PBEsol. Its other charges were started only there, and on another site its levels may differ.", "The remaining notes are on the crystal's structure and ground state.", "The gap in r²SCAN+rVV10 is typically 20 to 30% too narrow, by our tests.", "With spin–orbit coupling a gap in r²SCAN+rVV10 is usually too narrow, so it needn't be nearer the real one than the gap without."], "caution": "Some of these results are doubtful; see the notes after them.", "structure": {"cell": {"a": 7.518, "b": 13.024, "c": 7.519, "beta": 109.38}, "sites": [["Ga", "4a", 0, 0.0828, 0], ["Al", "4a", -0.0003, 0.2496, 0.5], ["Al", "4a", 0.0005, 0.4165, 1.0003], ["Sb", "4a", 0.1244, 0.0826, 0.3736], ["Sb", "4a", 0.1244, 0.2489, 0.8752], ["Sb", "4a", 0.1266, 0.4166, 0.3756]], "relaxed_in": "r²SCAN+rVV10", "starting_structure": "a calculated one from the Alexandria database"}, "values": {"host_band_gap_eV": 1.58, "stable_charges": [3, 1, -1, -3], "further_charges_may_be_stable": true, "transition_levels": [{"charges": "+3/+1", "above_valence_band_eV": 0.01, "below_conduction_band_eV": 1.57}, {"charges": "+1/-1", "above_valence_band_eV": 0.57, "below_conduction_band_eV": 1.01}, {"charges": "-1/-3", "above_valence_band_eV": 0.98, "below_conduction_band_eV": 0.6}]}, "ground_state": {"method": "r²SCAN+rVV10", "program": "our DFT code", "energy_above_hull_meV_per_atom": 3, "magnetic_order": "none"}, "notes_on_the_results": {"notes": ["VASP then ran HSE06 on seven of the defect's structures and on the perfect cell, with the atoms held. Those are the states that were stable in r²SCAN or might become so, and the hybrid hasn't tested any other charge. The valence-band top is the perfect cell's highest level, moved by r²SCAN's step from its k-point to the true top, and the gap of 1.6 eV is HSE06's by our DFT code. These values leave out spin–orbit coupling, which narrows the ground state's gap by 0.21 eV.", "As the Fermi level rises through the gap, the defect's charge goes from +3 to +1, then −1, then −3. (+3/+1) lies 0.01 eV above the valence-band top and 1.57 eV below the conduction-band bottom. It takes more than one electron at once (negative U), and there the charge +2 lies 0.21 eV higher. (+1/−1) lies 0.57 eV above the valence-band top and 1.01 eV below the conduction-band bottom. It takes more than one electron at once, but there the charge 0 lies 0.05 eV higher, so near that a negative U isn't shown. (−1/−3) lies 0.98 eV above the valence-band top and 0.60 eV below the conduction-band bottom. It takes more than one electron at once (negative U), and there the charge −2 lies 0.11 eV higher.", "Counting from the valence-band top, the study from r²SCAN+rVV10's energies, in the same gap, has (+1/−1) at 0.38 eV; (−1/−3) at 0.92 eV.", "At a charge of +3, its 2 nearest Ga (at first 2.65 Å away) move about 0.55 Å outwards, and its 2 nearest Al (at first 2.67 Å away) move about 0.5 Å outwards. At a charge of +1, its 2 nearest Ga (at first 2.65 Å away) move by 0.2 to 0.5 Å outwards, and its 2 nearest Al (at first 2.67 Å away) move about 0.6 Å inwards. At a charge of −1, one Al atom nearby moves 1.1 Å towards the site, and then has 1 Ga at 2.78 Å, 1 Al at 2.80 Å and 3 Sb at 2.87 to 3.01 Å, while one other Al atom moves 0.6 Å towards the site. At a charge of −3, one Al atom nearby moves 2.1 Å, into the empty site, and then has 2 Ga at 2.55 Å and 1 Al at 2.61 Å.", "That near the valence-band top, and at so high a charge, (+3/+1) may not lie in the gap at all, given the error of the correction for the cell's size.", "At a charge of −3 it has in effect become Al on Sb's site beside a vacancy of Al. No barrier to that change was calculated, so a plain vacancy may persist, with other levels. Only the nearest neighbours are listed, so longer bonds may be left out."]}, "run_times": {"this_property": ["Our DFT code, r²SCAN single point, 2 runs (12 atoms): 10 s (3×3×3 k-mesh) and 43 s (5×5×5 k-mesh) on 4 vCPUs.", "Our DFT code, r²SCAN single point with band energies (12 atoms, 3×3×3 k-mesh, bands at 76 k-points): 12 s on 16 vCPUs (Intel Xeon).", "Our DFT code, r²SCAN single point with band energies, 4 runs (12 atoms): from 11 s (3×3×3 k-mesh, bands at 9 k-points) to 20 s (4×4×4 k-mesh, bands at 4 k-points) on 4 vCPUs (AMD EPYC), summing to 67 s.", "Our DFT code, HSE06 single point with band energies (12 atoms, 36 k-points, bands at 2 k-points): 2.2 min on 16 vCPUs (AMD EPYC).", "Our DFT code, r²SCAN DFPT Γ-point phonons, permittivity and Born charges with their ground state (12 atoms, 4×4×4 k-mesh, 6×6×6 k-mesh for the density and further k-points of its own for the field's response): 4.3 min on 16 vCPUs (AMD EPYC).", "pydefect, finite-size charge corrections, 33 runs: 2 to 4 s each on 4 vCPUs, summing to 75 s.", "Its runs, timed or not, include those on the perfect crystal, and the semilocal search for the defect's structures."]}}